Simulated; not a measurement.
{"formula": "MnFeNb4O12", "space_group": "P2_1", "property": "electric field gradients and quadrupole couplings", "method": {"name": "r²SCAN+U (U = 1.7 eV on Mn and 2.5 eV on Fe)", "program": "dft", "known_error": "In our tests on 74 crystals, none a known magnet or with a U, 83 quadrupole couplings lay typically 10% from the measured ones, but small ones can be far off, and in four salts with nearly degenerate d orbitals Fe's Mössbauer splittings were mostly 1.6 to 3 times too large."}, "notes": ["The gradients are for atoms at rest. Vzz is the tensor's principal value of largest size. A coupling is the size of eQVzz/h, for the isotope's tabulated quadrupole moment Q (Stone, IAEA, INDC(NDS)-0833, 2021). A site's number counts its element's sites in the structure's order.", "The gradients are those of the magnetic state, whose order, uneven filling of the orbitals or slight distortion can give a site a gradient or an asymmetry that the structure's symmetry forbids. Where it makes a site's atoms differ, the largest is given. An NQR line leaves out the hyperfine field of that order, which would split it.", "The remaining notes are on the crystal's structure and ground state.", "In our tests on oxides, the gap in r²SCAN with a U missed measured ones by 0.5 eV on average, and was about as often too wide as too narrow.", "r²SCAN+U can choose the wrong magnetic order, or give one to a crystal that really has none.", "With a U, an order of the d orbitals can distort a crystal far more than it really does."], "caution": "Some of these results are doubtful; see the notes after them.", "structure": {"cell": {"a": 5.064, "b": 14.393, "c": 5.772, "beta": 90.2}, "sites": [["Mn", "2a", 0.2483, 0, 0.4212], ["Fe", "2a", 0.2525, 0.5008, 0.921], ["Nb", "2a", 0.2476, 0.3386, 0.4357], ["Nb", "2a", 0.249, 0.1616, 0.9341], ["Nb", "2a", 0.2514, 0.8384, 0.9289], ["Nb", "2a", 0.2526, 0.6614, 0.4294], ["O", "2a", 0.0684, 0.0983, 0.6502], ["O", "2a", 0.0689, 0.402, 0.1545], ["O", "2a", 0.079, 0.7447, 0.12], ["O", "2a", 0.0797, 0.7556, 0.6191], ["O", "2a", 0.095, 0.081, 0.1303], ["O", "2a", 0.1035, 0.419, 0.6416], ["O", "2a", 0.4021, 0.5815, 0.6315], ["O", "2a", 0.4048, 0.918, 0.1291], ["O", "2a", 0.4198, 0.2437, 0.6271], ["O", "2a", 0.4205, 0.2548, 0.1272], ["O", "2a", 0.4284, 0.5968, 0.1446], ["O", "2a", 0.4317, 0.9009, 0.6448]], "relaxed_in": "r²SCAN+U (U = 1.7 eV on Mn and 2.5 eV on Fe)", "starting_structure": "a calculated one from the Materials Project"}, "values": {"sites": {"Mn": {"Vzz_1e21_V_per_m2": 0.92, "asymmetry": 0.83, "isotope": "55Mn", "quadrupole_coupling_size_MHz": 7.33, "highest_NQR_line_MHz": 1.99}, "Fe": {"Vzz_1e21_V_per_m2": 19.4, "asymmetry": 0.21}, "Nb1": {"Vzz_1e21_V_per_m2": 6.68, "asymmetry": 0.05, "Vzz_axis": "at 36° to its shortest bond (to O)", "isotope": "93Nb", "quadrupole_coupling_size_MHz": 51.7, "highest_NQR_line_MHz": 8.62}, "Nb2": {"Vzz_1e21_V_per_m2": 7.11, "asymmetry": 0.45, "Vzz_axis": "at 45° to its shortest bond (to O)", "isotope": "93Nb", "quadrupole_coupling_size_MHz": 55.0, "highest_NQR_line_MHz": 9.01}, "Nb3": {"Vzz_1e21_V_per_m2": 6.95, "asymmetry": 0.35, "Vzz_axis": "at 43° to its shortest bond (to O)", "isotope": "93Nb", "quadrupole_coupling_size_MHz": 53.8, "highest_NQR_line_MHz": 8.88}, "Nb4": {"Vzz_1e21_V_per_m2": 6.97, "asymmetry": 0.22, "Vzz_axis": "at 42° to its shortest bond (to O)", "isotope": "93Nb", "quadrupole_coupling_size_MHz": 53.9, "highest_NQR_line_MHz": 8.95}, "O1": {"Vzz_1e21_V_per_m2": -2.7, "asymmetry": 0.77, "isotope": "17O", "quadrupole_coupling_size_MHz": 1.67, "highest_NQR_line_MHz": 0.46}, "O2": {"Vzz_1e21_V_per_m2": -2.43, "asymmetry": 0.88, "isotope": "17O", "quadrupole_coupling_size_MHz": 1.5, "highest_NQR_line_MHz": 0.406}, "O3": {"Vzz_1e21_V_per_m2": -3.14, "asymmetry": 0.62, "isotope": "17O", "quadrupole_coupling_size_MHz": 1.94, "highest_NQR_line_MHz": 0.548}, "O4": {"Vzz_1e21_V_per_m2": -3.06, "asymmetry": 0.64, "isotope": "17O", "quadrupole_coupling_size_MHz": 1.89, "highest_NQR_line_MHz": 0.532}, "O5": {"Vzz_1e21_V_per_m2": 1.59, "asymmetry": 0.45, "isotope": "17O", "quadrupole_coupling_size_MHz": 0.986, "highest_NQR_line_MHz": 0.285}, "O6": {"Vzz_1e21_V_per_m2": 1.65, "asymmetry": 0.75, "isotope": "17O", "quadrupole_coupling_size_MHz": 1.02, "highest_NQR_line_MHz": 0.281}, "O7": {"Vzz_1e21_V_per_m2": 1.64, "asymmetry": 0.5, "isotope": "17O", "quadrupole_coupling_size_MHz": 1.02, "highest_NQR_line_MHz": 0.292}, "O8": {"Vzz_1e21_V_per_m2": 1.61, "asymmetry": 0.49, "isotope": "17O", "quadrupole_coupling_size_MHz": 0.995, "highest_NQR_line_MHz": 0.286}, "O9": {"Vzz_1e21_V_per_m2": -3.27, "asymmetry": 0.59, "isotope": "17O", "quadrupole_coupling_size_MHz": 2.03, "highest_NQR_line_MHz": 0.573}, "O10": {"Vzz_1e21_V_per_m2": -3.15, "asymmetry": 0.54, "isotope": "17O", "quadrupole_coupling_size_MHz": 1.95, "highest_NQR_line_MHz": 0.557}, "O11": {"Vzz_1e21_V_per_m2": -2.84, "asymmetry": 0.88, "isotope": "17O", "quadrupole_coupling_size_MHz": 1.75, "highest_NQR_line_MHz": 0.474}, "O12": {"Vzz_1e21_V_per_m2": -2.57, "asymmetry": 0.75, "isotope": "17O", "quadrupole_coupling_size_MHz": 1.59, "highest_NQR_line_MHz": 0.438}}}, "ground_state": {"method": "r²SCAN+U", "program": "dft", "energy_above_hull_meV_per_atom": 1, "magnetic_order": "antiferromagnetic"}, "notes_on_the_results": {"notes": ["By Löwdin's projections, Nb2's d orbitals hold 3.03 electrons, and dxy + dx²−y² − (dxz + dyz)/2 − dz² is +0.03, with z along the axis of Vzz; Nb3's d orbitals hold 3.03 electrons, and dxy + dx²−y² − (dxz + dyz)/2 − dz² is +0.02, with z along the axis of Vzz; Nb4's d orbitals hold 3.03 electrons, and dxy + dx²−y² − (dxz + dyz)/2 − dz² is +0.02, with z along the axis of Vzz. These counts move charge from anions to cations, so they compare only between sites with like neighbours, and to about 0.03 electron. A positive imbalance makes Vzz more positive, but uneven p orbitals, which aren't counted, often outweigh it.", "Where the asymmetry is near 1, Vzz's sign and axis say little.", "The remaining notes are on the crystal's structure and ground state.", "The crystal's structure is within 0.1 Å of space group P2_12_12.", "The crystal's relaxation began in space group P2_12_12 with 36 atoms in the primitive cell, and didn't keep that symmetry.", "The electrons with a U may settle in several states, and this is the lowest that a search found in this cell."]}, "run_times": {"this_property": ["r²SCAN+U single point with electric field gradients (72 atoms, 48 k-points, spin-polarised): 6.7 min on 16 vCPUs (AMD EPYC).", "r²SCAN+U single point (72 atoms, 48 k-points, spin-polarised): 8.1 min on 16 vCPUs (AMD EPYC).", "Together these used 4.0 vCPU-hours."]}}